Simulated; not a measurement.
{"series": "Core levels of the products of the adsorption of NF3 on the metals, nitrides and oxides that meet in selective deposition", "what_changes": "the surface", "about": "These values are gathered from the members' own records, and the series may have further members that aren't given here. A pair of members is compared in the methods that have both. The methods disagree on it if two put it in opposite orders, each by more than any stated margin, and it's otherwise too close to tell if one is within that margin. Signs are counted likewise. A percentage is null where the mean size is within the margin. Agreement between methods doesn't show that they're right.", "quantities": [{"quantity": "F 1s binding energy from the Fermi level, in eV", "methods_and_checks": ["Plane-wave PAW DFT in VASP 6.6.1, as the difference of total energies with and without a core hole, corrected on a surface for the hole's periodic images. Each functional takes the same structure, which r²SCAN+rVV10 in our DFT code relaxed, mostly from a learned potential's proposal. Each element's binding energies are tied to one measured line, so the functionals' agreement on their size shows little, and it's their changes between members that test them. The runs have a frozen core, and on our test molecules r²SCAN's 2p shifts of Al, Si, P and S were on average 6 to 7% larger than all-electron PySCF's, by up to 0.6 eV, and some metals' were off by as large a share or more. A small shift whose initial- and final-state parts nearly cancel can be off by a larger one. A member with unlike atoms of an element gives the sort that its note names. Unless the quantity names an element, that atom can be of another element from one member to the next, as the one that binds comes first. Outside metals each face has its own zero, its vacuum level, so a change of binding energy between faces includes that of their potentials, and spectra wouldn't show it as it stands. Members can differ in their site and coverage, and their own records have the known errors."], "members": [{"member": "bare Cu(111)", "note": "1s of F, bonded to 3 Cu of the surface; its sort is unchecked against measurements", "r²SCAN": 682.98, "RPBE": 683.01, "PBEsol": 683.08}, {"member": "bare Co(0001)", "note": "1s of F, bonded to 3 Co of the surface; its sort is unchecked against measurements", "r²SCAN": 683.78, "RPBE": 683.72, "PBEsol": 683.82}, {"member": "bare Ru(0001)", "note": "1s of F, bonded to 3 Ru of the surface; its sort is unchecked against measurements", "r²SCAN": 683.1, "RPBE": 683.14, "PBEsol": 683.28}, {"member": "Ru(0001), with a quarter layer of O in hcp hollows (2×2)", "note": "1s of F, bonded to 3 Ru of the surface; its sort is unchecked against measurements", "r²SCAN": 683.0, "RPBE": 683.05, "PBEsol": 683.19}, {"member": "bare Mo(110)", "note": "1s of F, bonded to 3 Mo of the surface; its sort is unchecked against measurements", "r²SCAN": 684.73, "RPBE": 684.68, "PBEsol": 684.8}, {"member": "Mo(110), with half a layer of O in threefold hollows (2×1)", "note": "1s of F, bonded to 2 Mo of the surface; the mean of 1 at 683.45 and 2 at 683.79 in r²SCAN; its sort is unchecked against measurements", "r²SCAN": 683.68, "RPBE": 683.69, "PBEsol": 683.81}, {"member": "bare W(110)", "note": "1s of F, bonded to 3 W of the surface; its sort is unchecked against measurements", "r²SCAN": 685.02, "RPBE": 684.98, "PBEsol": 685.09}, {"member": "bare TiN(100)", "note": "1s of F, bonded to Ti of the surface; its sort is unchecked against measurements", "r²SCAN": 683.96, "RPBE": 683.9, "PBEsol": 683.91}, {"member": "TiN(111), with a full layer of O in the places of the next N, and H on one O in three", "note": "1s of F, bonded to Ti of the surface; its sort is unchecked against measurements", "r²SCAN": 684.56, "RPBE": 684.45, "PBEsol": 684.53}], "agreement": {"margin": 0.1, "all methods": {"on_each_member's_sign": {"agree": 9, "disagree": 0}, "on_each_pair's_order": {"agree": 31, "disagree": 0, "too_close_to_tell": 5}}, "RPBE against r²SCAN": {"on_each_member's_sign": {"agree": 9, "disagree": 0}, "on_each_pair's_order": {"agree": 33, "disagree": 0, "too_close_to_tell": 3}, "mean_difference": -0.0211, "mean_absolute_difference_as_percent_of_the_mean_size": 0.0, "mean_absolute_difference_in_changes_between_members_as_percent_of_their_mean_size": 7.1}, "PBEsol against r²SCAN": {"on_each_member's_sign": {"agree": 9, "disagree": 0}, "on_each_pair's_order": {"agree": 31, "disagree": 0, "too_close_to_tell": 5}, "mean_difference": 0.0778, "mean_absolute_difference_as_percent_of_the_mean_size": 0.0, "mean_absolute_difference_in_changes_between_members_as_percent_of_their_mean_size": 10.9}}}, {"quantity": "shift from free NF3's F bonded to N, in eV", "methods_and_checks": ["Plane-wave PAW DFT in VASP 6.6.1, as the difference of total energies with and without a core hole, corrected on a surface for the hole's periodic images. Each functional takes the same structure, which r²SCAN+rVV10 in our DFT code relaxed, mostly from a learned potential's proposal. Each element's binding energies are tied to one measured line, so the functionals' agreement on their size shows little, and it's their changes between members that test them. The runs have a frozen core, and on our test molecules r²SCAN's 2p shifts of Al, Si, P and S were on average 6 to 7% larger than all-electron PySCF's, by up to 0.6 eV, and some metals' were off by as large a share or more. A small shift whose initial- and final-state parts nearly cancel can be off by a larger one. A member with unlike atoms of an element gives the sort that its note names. Unless the quantity names an element, that atom can be of another element from one member to the next, as the one that binds comes first. Outside metals each face has its own zero, its vacuum level, so a change of binding energy between faces includes that of their potentials, and spectra wouldn't show it as it stands. Members can differ in their site and coverage, and their own records have the known errors."], "members": [{"member": "bare Cu(111)", "note": "1s of F, bonded to 3 Cu of the surface; counted from free NF3's F bonded to N; its sort is unchecked against measurements", "r²SCAN": -6.96, "RPBE": -6.97, "PBEsol": -6.77}, {"member": "bare Co(0001)", "note": "1s of F, bonded to 3 Co of the surface; counted from free NF3's F bonded to N; its sort is unchecked against measurements", "r²SCAN": -6.0, "RPBE": -6.09, "PBEsol": -5.85}, {"member": "bare Ru(0001)", "note": "1s of F, bonded to 3 Ru of the surface; counted from free NF3's F bonded to N; its sort is unchecked against measurements", "r²SCAN": -6.65, "RPBE": -6.58, "PBEsol": -6.32}, {"member": "Ru(0001), with a quarter layer of O in hcp hollows (2×2)", "note": "1s of F, bonded to 3 Ru of the surface; counted from free NF3's F bonded to N; its sort is unchecked against measurements", "r²SCAN": -6.59, "RPBE": -6.52, "PBEsol": -6.28}, {"member": "bare Mo(110)", "note": "1s of F, bonded to 3 Mo of the surface; counted from free NF3's F bonded to N; its sort is unchecked against measurements", "r²SCAN": -5.43, "RPBE": -5.47, "PBEsol": -5.23}, {"member": "Mo(110), with half a layer of O in threefold hollows (2×1)", "note": "1s of F, bonded to 2 Mo of the surface; the mean of 1 at -6.25 and 2 at -5.91 in r²SCAN; counted from free NF3's F bonded to N; its sort is unchecked against measurements", "r²SCAN": -6.02, "RPBE": -6.0, "PBEsol": -5.8}, {"member": "bare W(110)", "note": "1s of F, bonded to 3 W of the surface; counted from free NF3's F bonded to N; its sort is unchecked against measurements", "r²SCAN": -4.86, "RPBE": -4.93, "PBEsol": -4.76}, {"member": "bare TiN(100)", "note": "1s of F, bonded to Ti of the surface; counted from free NF3's F bonded to N; its sort is unchecked against measurements", "r²SCAN": -8.13, "RPBE": -8.07, "PBEsol": -7.96}, {"member": "TiN(111), with a full layer of O in the places of the next N, and H on one O in three", "note": "1s of F, bonded to Ti of the surface; counted from free NF3's F bonded to N; its sort is unchecked against measurements", "r²SCAN": -6.75, "RPBE": -6.8, "PBEsol": -6.69}, {"member": "Si(100)-(2×1), with one H on each dimer atom", "note": "1s of F, bonded to Si of the surface; counted from free NF3's F bonded to N", "r²SCAN": -3.84, "HSE06": -3.98, "PBEsol": -3.9}, {"member": "hydroxylated monoclinic HfO₂(-111), with 2.3 terminal OH and 2.3 bridging OH per nm²", "note": "1s of F, bonded to 3 Hf of the surface; counted from free NF3's F bonded to N; its sort is unchecked against measurements", "r²SCAN": -4.13, "HSE06": -4.25, "PBEsol": -4.22}, {"member": "amorphous SiO₂ with 4.1 OH per nm²", "note": "1s of F, bonded to Si of the surface; counted from free NF3's F bonded to N; its sort is unchecked against measurements", "r²SCAN": -2.03, "HSE06": -2.12, "PBEsol": -2.1}, {"member": "amorphous SiO₂ with 4.1 Si–CH₃ per nm²", "note": "1s of F, bonded to Si of the surface; counted from free NF3's F bonded to N; its sort is unchecked against measurements", "r²SCAN": -2.86, "HSE06": -2.99, "PBEsol": -2.95}, {"member": "α-cristobalite SiO₂(101) with 2.4 OSiMe₃ and 2.4 OH per nm²", "note": "1s of F, bonded to Si of the surface; counted from free NF3's F bonded to N; its sort is unchecked against measurements", "r²SCAN": -3.78, "HSE06": -3.93, "PBEsol": -3.84}], "agreement": {"margin": 0.1, "all methods": {"on_each_member's_sign": {"agree": 14, "disagree": 0}, "on_each_pair's_order": {"agree": 86, "disagree": 0, "too_close_to_tell": 5}}, "PBEsol against r²SCAN": {"on_each_member's_sign": {"agree": 14, "disagree": 0}, "on_each_pair's_order": {"agree": 86, "disagree": 0, "too_close_to_tell": 5}, "mean_difference": 0.0971, "mean_absolute_difference_as_percent_of_the_mean_size": 2.8, "mean_absolute_difference_in_changes_between_members_as_percent_of_their_mean_size": 8.5}, "RPBE against r²SCAN": {"on_each_member's_sign": {"agree": 9, "disagree": 0}, "on_each_pair's_order": {"agree": 33, "disagree": 0, "too_close_to_tell": 3}, "mean_difference": -0.00444, "mean_absolute_difference_as_percent_of_the_mean_size": 0.8, "mean_absolute_difference_in_changes_between_members_as_percent_of_their_mean_size": 6.8}, "HSE06 against r²SCAN": {"on_each_member's_sign": {"agree": 5, "disagree": 0}, "on_each_pair's_order": {"agree": 9, "disagree": 0, "too_close_to_tell": 1}, "mean_difference": -0.126, "mean_absolute_difference_as_percent_of_the_mean_size": 3.8, "mean_absolute_difference_in_changes_between_members_as_percent_of_their_mean_size": 2.7}}}, {"quantity": "N 1s binding energy from the Fermi level, in eV", "methods_and_checks": ["Plane-wave PAW DFT in VASP 6.6.1, as the difference of total energies with and without a core hole, corrected on a surface for the hole's periodic images. Each functional takes the same structure, which r²SCAN+rVV10 in our DFT code relaxed, mostly from a learned potential's proposal. Each element's binding energies are tied to one measured line, so the functionals' agreement on their size shows little, and it's their changes between members that test them. The runs have a frozen core, and on our test molecules r²SCAN's 2p shifts of Al, Si, P and S were on average 6 to 7% larger than all-electron PySCF's, by up to 0.6 eV, and some metals' were off by as large a share or more. A small shift whose initial- and final-state parts nearly cancel can be off by a larger one. A member with unlike atoms of an element gives the sort that its note names. Unless the quantity names an element, that atom can be of another element from one member to the next, as the one that binds comes first. Outside metals each face has its own zero, its vacuum level, so a change of binding energy between faces includes that of their potentials, and spectra wouldn't show it as it stands. Members can differ in their site and coverage, and their own records have the known errors."], "members": [{"member": "bare Cu(111)", "note": "1s of N in FN, bonded to F, and to 3 Cu of the surface; its sort is unchecked against measurements", "r²SCAN": 397.9, "RPBE": 397.99, "PBEsol": 398.25}, {"member": "bare Co(0001)", "note": "1s of N, bonded to 3 Co of the surface; its sort is unchecked against measurements", "r²SCAN": 396.23, "RPBE": 396.52, "PBEsol": 396.79}, {"member": "bare Ru(0001)", "note": "1s of N, bonded to Ru of the surface; its sort is unchecked against measurements", "r²SCAN": 396.86, "RPBE": 396.87, "PBEsol": 397.07}, {"member": "Ru(0001), with a quarter layer of O in hcp hollows (2×2)", "note": "1s of N in FN, bonded to F, and to 3 Ru of the surface; its sort is unchecked against measurements", "r²SCAN": 398.98, "RPBE": 399.05, "PBEsol": 399.3}, {"member": "bare Mo(110)", "note": "1s of N, bonded to 4 Mo of the surface; its sort is unchecked against measurements", "r²SCAN": 396.59, "RPBE": 396.69, "PBEsol": 396.92}, {"member": "Mo(110), with half a layer of O in threefold hollows (2×1)", "note": "1s of N, bonded to 5 Mo of the surface; its sort is unchecked against measurements", "r²SCAN": 397.33, "RPBE": 397.43, "PBEsol": 397.64}, {"member": "bare W(110)", "note": "1s of N, bonded to 3 W of the surface; its sort is unchecked against measurements", "r²SCAN": 396.26, "RPBE": 396.38, "PBEsol": 396.58}, {"member": "bare TiN(100)", "note": "1s of N, bonded to N and 2 Ti of the surface; its sort is unchecked against measurements", "r²SCAN": 397.01, "RPBE": 397.01, "PBEsol": 397.19}, {"member": "TiN(111), with a full layer of O in the places of the next N, and H on one O in three", "note": "1s of N in F2N, bonded to 2 F, and to Ti of the surface; its sort is unchecked against measurements", "r²SCAN": 400.76, "RPBE": 400.56, "PBEsol": 400.73}], "agreement": {"margin": 0.1, "all methods": {"on_each_member's_sign": {"agree": 9, "disagree": 0}, "on_each_pair's_order": {"agree": 35, "disagree": 0, "too_close_to_tell": 1}}, "RPBE against r²SCAN": {"on_each_member's_sign": {"agree": 9, "disagree": 0}, "on_each_pair's_order": {"agree": 35, "disagree": 0, "too_close_to_tell": 1}, "mean_difference": 0.0644, "mean_absolute_difference_as_percent_of_the_mean_size": 0.0, "mean_absolute_difference_in_changes_between_members_as_percent_of_their_mean_size": 8.6}, "PBEsol against r²SCAN": {"on_each_member's_sign": {"agree": 9, "disagree": 0}, "on_each_pair's_order": {"agree": 35, "disagree": 0, "too_close_to_tell": 1}, "mean_difference": 0.283, "mean_absolute_difference_as_percent_of_the_mean_size": 0.1, "mean_absolute_difference_in_changes_between_members_as_percent_of_their_mean_size": 10.6}}}, {"quantity": "shift from free NF3's N bonded to 3 F, in eV", "methods_and_checks": ["Plane-wave PAW DFT in VASP 6.6.1, as the difference of total energies with and without a core hole, corrected on a surface for the hole's periodic images. Each functional takes the same structure, which r²SCAN+rVV10 in our DFT code relaxed, mostly from a learned potential's proposal. Each element's binding energies are tied to one measured line, so the functionals' agreement on their size shows little, and it's their changes between members that test them. The runs have a frozen core, and on our test molecules r²SCAN's 2p shifts of Al, Si, P and S were on average 6 to 7% larger than all-electron PySCF's, by up to 0.6 eV, and some metals' were off by as large a share or more. A small shift whose initial- and final-state parts nearly cancel can be off by a larger one. A member with unlike atoms of an element gives the sort that its note names. Unless the quantity names an element, that atom can be of another element from one member to the next, as the one that binds comes first. Outside metals each face has its own zero, its vacuum level, so a change of binding energy between faces includes that of their potentials, and spectra wouldn't show it as it stands. Members can differ in their site and coverage, and their own records have the known errors."], "members": [{"member": "bare Cu(111)", "note": "1s of N in FN, bonded to F, and to 3 Cu of the surface; counted from free NF3's N bonded to 3 F; its sort is unchecked against measurements", "r²SCAN": -11.46, "RPBE": -11.29, "PBEsol": -10.96}, {"member": "bare Co(0001)", "note": "1s of N, bonded to 3 Co of the surface; counted from free NF3's N bonded to 3 F; its sort is unchecked against measurements", "r²SCAN": -12.97, "RPBE": -12.58, "PBEsol": -12.24}, {"member": "bare Ru(0001)", "note": "1s of N, bonded to Ru of the surface; counted from free NF3's N bonded to 3 F; its sort is unchecked against measurements", "r²SCAN": -12.3, "RPBE": -12.14, "PBEsol": -11.88}, {"member": "Ru(0001), with a quarter layer of O in hcp hollows (2×2)", "note": "1s of N in FN, bonded to F, and to 3 Ru of the surface; counted from free NF3's N bonded to 3 F; its sort is unchecked against measurements", "r²SCAN": -10.01, "RPBE": -9.81, "PBEsol": -9.53}, {"member": "bare Mo(110)", "note": "1s of N, bonded to 4 Mo of the surface; counted from free NF3's N bonded to 3 F; its sort is unchecked against measurements", "r²SCAN": -12.98, "RPBE": -12.74, "PBEsol": -12.47}, {"member": "Mo(110), with half a layer of O in threefold hollows (2×1)", "note": "1s of N, bonded to 5 Mo of the surface; counted from free NF3's N bonded to 3 F; its sort is unchecked against measurements", "r²SCAN": -11.78, "RPBE": -11.55, "PBEsol": -11.33}, {"member": "bare W(110)", "note": "1s of N, bonded to 3 W of the surface; counted from free NF3's N bonded to 3 F; its sort is unchecked against measurements", "r²SCAN": -13.03, "RPBE": -12.82, "PBEsol": -12.63}, {"member": "bare TiN(100)", "note": "1s of N, bonded to N and 2 Ti of the surface; counted from free NF3's N bonded to 3 F; its sort is unchecked against measurements", "r²SCAN": -14.49, "RPBE": -14.24, "PBEsol": -14.03}, {"member": "TiN(111), with a full layer of O in the places of the next N, and H on one O in three", "note": "1s of N in F2N, bonded to 2 F, and to Ti of the surface; counted from free NF3's N bonded to 3 F; its sort is unchecked against measurements", "r²SCAN": -9.97, "RPBE": -9.97, "PBEsol": -9.84}, {"member": "Si(100)-(2×1), with one H on each dimer atom", "note": "1s of N in FN, bonded to F, and to 2 Si of the surface; counted from free NF3's N bonded to 3 F; its own record has a doubt. Its energy was slow to settle, probably as electrons drifted into a level that the hole pulls down, so every functional's value may include some or all of that transfer.", "r²SCAN": -10.47, "HSE06": -10.48, "PBEsol": -10.34}, {"member": "amorphous SiO₂ with 4.1 Si–CH₃ per nm²", "note": "1s of N in F2N, bonded to 2 F, and to C of the surface; counted from free NF3's N bonded to 3 F; its sort is unchecked against measurements", "r²SCAN": -4.39, "HSE06": -4.46, "PBEsol": -4.35}, {"member": "α-cristobalite SiO₂(101) with 2.4 OSiMe₃ and 2.4 OH per nm²", "note": "1s of N in F2N, bonded to 2 F, and to C of the surface; counted from free NF3's N bonded to 3 F; its own record has a doubt; its sort is unchecked against measurements. Its energy was slow to settle, probably as electrons drifted into a level that the hole pulls down, so every functional's value may include some or all of that transfer.", "r²SCAN": -5.39, "HSE06": -5.39, "PBEsol": -5.35}], "agreement": {"margin": 0.1, "all methods": {"on_each_member's_sign": {"agree": 12, "disagree": 0}, "on_each_pair's_order": {"agree": 62, "disagree": 0, "too_close_to_tell": 4}}, "PBEsol against r²SCAN": {"on_each_member's_sign": {"agree": 12, "disagree": 0}, "on_each_pair's_order": {"agree": 62, "disagree": 0, "too_close_to_tell": 4}, "mean_difference": 0.358, "mean_absolute_difference_as_percent_of_the_mean_size": 3.3, "mean_absolute_difference_in_changes_between_members_as_percent_of_their_mean_size": 7.4}, "RPBE against r²SCAN": {"on_each_member's_sign": {"agree": 9, "disagree": 0}, "on_each_pair's_order": {"agree": 32, "disagree": 0, "too_close_to_tell": 4}, "mean_difference": 0.206, "mean_absolute_difference_as_percent_of_the_mean_size": 1.7, "mean_absolute_difference_in_changes_between_members_as_percent_of_their_mean_size": 6.4}, "HSE06 against r²SCAN": {"on_each_member's_sign": {"agree": 3, "disagree": 0}, "on_each_pair's_order": {"agree": 3, "disagree": 0}, "mean_difference": -0.0267, "mean_absolute_difference_as_percent_of_the_mean_size": 0.4, "mean_absolute_difference_in_changes_between_members_as_percent_of_their_mean_size": 1.2}}}, {"quantity": "shift from the substrate's own line, of a surface atom that the species has changed, in eV", "methods_and_checks": ["Plane-wave PAW DFT in VASP 6.6.1, as the difference of total energies with and without a core hole, corrected on a surface for the hole's periodic images. Each functional takes the same structure, which r²SCAN+rVV10 in our DFT code relaxed, mostly from a learned potential's proposal. Each element's binding energies are tied to one measured line, so the functionals' agreement on their size shows little, and it's their changes between members that test them. The runs have a frozen core, and on our test molecules r²SCAN's 2p shifts of Al, Si, P and S were on average 6 to 7% larger than all-electron PySCF's, by up to 0.6 eV, and some metals' were off by as large a share or more. A small shift whose initial- and final-state parts nearly cancel can be off by a larger one. A member with unlike atoms of an element gives the sort that its note names. Unless the quantity names an element, that atom can be of another element from one member to the next, as the one that binds comes first. Outside metals each face has its own zero, its vacuum level, so a change of binding energy between faces includes that of their potentials, and spectra wouldn't show it as it stands. Members can differ in their site and coverage, and their own records have the known errors."], "members": [{"member": "bare Cu(111)", "note": "2p3/2 of surface Cu bonded to 9 Cu, and to N of the species; its sort is unchecked against measurements", "r²SCAN": -0.1, "RPBE": -0.09, "PBEsol": -0.08}, {"member": "bare Co(0001)", "note": "2p3/2 of surface Co bonded to 9 Co, and to N of the species; its own record has a doubt; its sort is unchecked against measurements", "r²SCAN": 0.18, "RPBE": 0.18, "PBEsol": 0.17}, {"member": "bare Ru(0001)", "note": "3d5/2 of surface Ru bonded to 9 Ru, and to N of the species; its sort is unchecked against measurements", "r²SCAN": 1.04, "RPBE": 0.91, "PBEsol": 0.88}, {"member": "Ru(0001), with a quarter layer of O in hcp hollows (2×2)", "note": "3d5/2 of surface Ru bonded to 9 Ru, and to F of the species; its sort is unchecked against measurements", "r²SCAN": 0.04, "RPBE": 0.05, "PBEsol": 0.08}, {"member": "bare Mo(110)", "note": "3d5/2 of surface Mo bonded to 10 Mo, and to N of the species; its sort is unchecked against measurements", "r²SCAN": 0.03, "RPBE": 0.0, "PBEsol": -0.01}, {"member": "Mo(110), with half a layer of O in threefold hollows (2×1)", "note": "3d5/2 of surface Mo bonded to O and 9 Mo, and to N and F of the species; its sort is unchecked against measurements", "r²SCAN": 0.54, "RPBE": 0.49, "PBEsol": 0.48}, {"member": "bare W(110)", "note": "4f7/2 of surface W bonded to 10 W, and to N of the species; its sort is unchecked against measurements", "r²SCAN": -0.08, "RPBE": -0.09, "PBEsol": -0.08}, {"member": "bare TiN(100)", "note": "2p3/2 of surface Ti bonded to 5 N, and to F of the species; its sort is unchecked against measurements", "r²SCAN": 0.97, "RPBE": 0.86, "PBEsol": 0.84}, {"member": "TiN(111), with a full layer of O in the places of the next N, and H on one O in three", "note": "2p3/2 of surface Ti bonded to 3 O, and to 2 F and N of the species; its sort is unchecked against measurements", "r²SCAN": 1.48, "RPBE": 1.3, "PBEsol": 1.25}, {"member": "Si(100)-(2×1), with one H on each dimer atom", "note": "2p3/2 of surface Si bonded to Si, and to 2 F and N of the species", "r²SCAN": 3.07, "HSE06": 3.07, "PBEsol": 2.74}, {"member": "hydroxylated monoclinic HfO₂(-111), with 2.3 terminal OH and 2.3 bridging OH per nm²", "note": "4f7/2 of surface Hf bonded to 6 O, and to F of the species; the mean of 2 at 0.04 and 1 at 0.53 in r²SCAN; its sort is unchecked against measurements", "r²SCAN": 0.2, "HSE06": 0.22, "PBEsol": 0.2}, {"member": "amorphous SiO₂ with 4.1 OH per nm²", "note": "2p3/2 of surface Si bonded to 3 O, and to F of the species; its sort is unchecked against measurements", "r²SCAN": 0.34, "HSE06": 0.34, "PBEsol": 0.33}, {"member": "amorphous SiO₂ with 4.1 Si–CH₃ per nm²", "note": "2p3/2 of surface Si bonded to 3 O, and to F of the species; its sort is unchecked against measurements", "r²SCAN": 0.46, "HSE06": 0.48, "PBEsol": 0.44}, {"member": "α-cristobalite SiO₂(101) with 2.4 OSiMe₃ and 2.4 OH per nm²", "note": "2p3/2 of surface Si bonded to O and 2 C, and to F of the species; its sort is unchecked against measurements", "r²SCAN": -1.08, "HSE06": -1.08, "PBEsol": -0.96}], "agreement": {"margin": 0.1, "all methods": {"on_each_member's_sign": {"agree": 10, "disagree": 0, "too_close_to_tell": 4}, "on_each_pair's_order": {"agree": 83, "disagree": 0, "too_close_to_tell": 8}}, "PBEsol against r²SCAN": {"on_each_member's_sign": {"agree": 10, "disagree": 0, "too_close_to_tell": 4}, "on_each_pair's_order": {"agree": 83, "disagree": 0, "too_close_to_tell": 8}, "mean_difference": -0.0579, "mean_absolute_difference_as_percent_of_the_mean_size": 12.2, "mean_absolute_difference_in_changes_between_members_as_percent_of_their_mean_size": 12.8}, "RPBE against r²SCAN": {"on_each_member's_sign": {"agree": 5, "disagree": 0, "too_close_to_tell": 4}, "on_each_pair's_order": {"agree": 31, "disagree": 0, "too_close_to_tell": 5}, "mean_difference": -0.0544, "mean_absolute_difference_as_percent_of_the_mean_size": 11.9, "mean_absolute_difference_in_changes_between_members_as_percent_of_their_mean_size": 11.9}, "HSE06 against r²SCAN": {"on_each_member's_sign": {"agree": 5, "disagree": 0}, "on_each_pair's_order": {"agree": 10, "disagree": 0}, "mean_difference": 0.008, "mean_absolute_difference_as_percent_of_the_mean_size": 0.8, "mean_absolute_difference_in_changes_between_members_as_percent_of_their_mean_size": 0.7}}}, {"quantity": "F 1s binding energy from the clean face's vacuum level, in eV", "methods_and_checks": ["Plane-wave PAW DFT in VASP 6.6.1, as the difference of total energies with and without a core hole, corrected on a surface for the hole's periodic images. Each functional takes the same structure, which r²SCAN+rVV10 in our DFT code relaxed, mostly from a learned potential's proposal. Each element's binding energies are tied to one measured line, so the functionals' agreement on their size shows little, and it's their changes between members that test them. The runs have a frozen core, and on our test molecules r²SCAN's 2p shifts of Al, Si, P and S were on average 6 to 7% larger than all-electron PySCF's, by up to 0.6 eV, and some metals' were off by as large a share or more. A small shift whose initial- and final-state parts nearly cancel can be off by a larger one. A member with unlike atoms of an element gives the sort that its note names. Unless the quantity names an element, that atom can be of another element from one member to the next, as the one that binds comes first. Outside metals each face has its own zero, its vacuum level, so a change of binding energy between faces includes that of their potentials, and spectra wouldn't show it as it stands. Members can differ in their site and coverage, and their own records have the known errors."], "members": [{"member": "Si(100)-(2×1), with one H on each dimer atom", "note": "1s of F, bonded to Si of the surface", "r²SCAN": 690.96, "HSE06": 690.87, "PBEsol": 690.87}, {"member": "hydroxylated monoclinic HfO₂(-111), with 2.3 terminal OH and 2.3 bridging OH per nm²", "note": "1s of F, bonded to 3 Hf of the surface; its sort is unchecked against measurements", "r²SCAN": 690.66, "HSE06": 690.6, "PBEsol": 690.55}, {"member": "amorphous SiO₂ with 4.1 OH per nm²", "note": "1s of F, bonded to Si of the surface; its sort is unchecked against measurements", "r²SCAN": 692.76, "HSE06": 692.73, "PBEsol": 692.68}, {"member": "amorphous SiO₂ with 4.1 Si–CH₃ per nm²", "note": "1s of F, bonded to Si of the surface; its sort is unchecked against measurements", "r²SCAN": 691.93, "HSE06": 691.86, "PBEsol": 691.83}, {"member": "α-cristobalite SiO₂(101) with 2.4 OSiMe₃ and 2.4 OH per nm²", "note": "1s of F, bonded to Si of the surface; its sort is unchecked against measurements", "r²SCAN": 691.01, "HSE06": 690.92, "PBEsol": 690.93}], "agreement": {"margin": 0.1, "all methods": {"on_each_member's_sign": {"agree": 5, "disagree": 0}, "on_each_pair's_order": {"agree": 9, "disagree": 0, "too_close_to_tell": 1}}, "HSE06 against r²SCAN": {"on_each_member's_sign": {"agree": 5, "disagree": 0}, "on_each_pair's_order": {"agree": 9, "disagree": 0, "too_close_to_tell": 1}, "mean_difference": -0.068, "mean_absolute_difference_as_percent_of_the_mean_size": 0.0, "mean_absolute_difference_in_changes_between_members_as_percent_of_their_mean_size": 2.9}, "PBEsol against r²SCAN": {"on_each_member's_sign": {"agree": 5, "disagree": 0}, "on_each_pair's_order": {"agree": 9, "disagree": 0, "too_close_to_tell": 1}, "mean_difference": -0.092, "mean_absolute_difference_as_percent_of_the_mean_size": 0.0, "mean_absolute_difference_in_changes_between_members_as_percent_of_their_mean_size": 1.5}}}, {"quantity": "N 1s binding energy from the clean face's vacuum level, in eV", "methods_and_checks": ["Plane-wave PAW DFT in VASP 6.6.1, as the difference of total energies with and without a core hole, corrected on a surface for the hole's periodic images. Each functional takes the same structure, which r²SCAN+rVV10 in our DFT code relaxed, mostly from a learned potential's proposal. Each element's binding energies are tied to one measured line, so the functionals' agreement on their size shows little, and it's their changes between members that test them. The runs have a frozen core, and on our test molecules r²SCAN's 2p shifts of Al, Si, P and S were on average 6 to 7% larger than all-electron PySCF's, by up to 0.6 eV, and some metals' were off by as large a share or more. A small shift whose initial- and final-state parts nearly cancel can be off by a larger one. A member with unlike atoms of an element gives the sort that its note names. Unless the quantity names an element, that atom can be of another element from one member to the next, as the one that binds comes first. Outside metals each face has its own zero, its vacuum level, so a change of binding energy between faces includes that of their potentials, and spectra wouldn't show it as it stands. Members can differ in their site and coverage, and their own records have the known errors."], "members": [{"member": "Si(100)-(2×1), with one H on each dimer atom", "note": "1s of N in FN, bonded to F, and to 2 Si of the surface; its own record has a doubt. Its energy was slow to settle, probably as electrons drifted into a level that the hole pulls down, so every functional's value may include some or all of that transfer.", "r²SCAN": 403.74, "HSE06": 404.04, "PBEsol": 403.79}, {"member": "amorphous SiO₂ with 4.1 Si–CH₃ per nm²", "note": "1s of N in F2N, bonded to 2 F, and to C of the surface; its sort is unchecked against measurements", "r²SCAN": 409.81, "HSE06": 410.06, "PBEsol": 409.78}, {"member": "α-cristobalite SiO₂(101) with 2.4 OSiMe₃ and 2.4 OH per nm²", "note": "1s of N in F2N, bonded to 2 F, and to C of the surface; its own record has a doubt; its sort is unchecked against measurements. Its energy was slow to settle, probably as electrons drifted into a level that the hole pulls down, so every functional's value may include some or all of that transfer.", "r²SCAN": 408.81, "HSE06": 409.13, "PBEsol": 408.78}], "agreement": {"margin": 0.1, "all methods": {"on_each_member's_sign": {"agree": 3, "disagree": 0}, "on_each_pair's_order": {"agree": 3, "disagree": 0}}, "HSE06 against r²SCAN": {"on_each_member's_sign": {"agree": 3, "disagree": 0}, "on_each_pair's_order": {"agree": 3, "disagree": 0}, "mean_difference": 0.29, "mean_absolute_difference_as_percent_of_the_mean_size": 0.1, "mean_absolute_difference_in_changes_between_members_as_percent_of_their_mean_size": 1.2}, "PBEsol against r²SCAN": {"on_each_member's_sign": {"agree": 3, "disagree": 0}, "on_each_pair's_order": {"agree": 3, "disagree": 0}, "mean_difference": -0.00333, "mean_absolute_difference_as_percent_of_the_mean_size": 0.0, "mean_absolute_difference_in_changes_between_members_as_percent_of_their_mean_size": 1.3}}}]}